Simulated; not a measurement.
{"formula": "MgCdSe2", "space_group": "Pmc2_1", "property": "dielectric response", "method": {"name": "r²SCAN perturbation theory for the field, and r²SCAN+rVV10 finite displacements for the vibrations, at 0 K", "program": "dft", "known_error": "In our tests against measurements, in r²SCAN, electronic permittivities of main-group and closed-shell compounds were typically 4% too high (65 crystals), and static ones under 20 were 4% off (85, mostly measured at room temperature)."}, "notes": ["The indices and the reflectance, at normal incidence, hold well below the gap and above the vibrations, and the polarisability is by Clausius and Mossotti's relation. A single permittivity is a mean over directions, and the single index and the reflectance follow from the mean electronic permittivity. The principal indices are listed lowest first, and the birefringence is their spread.", "Tensors have x along a and y in the plane of a and b, and a Born tensor is that of the atom at its site's listed position, with a row for each direction of the field. An element's sites are numbered in the structure's order.", "The listed frequencies are harmonic, at Γ and transverse, with each degenerate set given once. Stability away from Γ wasn't calculated.", "The static permittivity is for a cell that keeps its shape, so it leaves out any part from a piezoelectric strain.", "The remaining notes are on the crystal's structure and ground state.", "The gap in r²SCAN+rVV10 is typically 20 to 30% too narrow, by our tests."], "values": {"static_permittivity": 7.94, "electronic_permittivity": 5.12, "ionic_permittivity": 2.82, "refractive_index": 2.26, "principal_refractive_indices": [2.253, 2.262, 2.273], "birefringence": 0.02, "reflectance_below_the_gap": 0.15, "electronic_polarisability_Å3_per_formula_unit": 15.0, "static_permittivity_tensor": [[7.85, 0, 0], [0, 7.69, 0], [0, 0, 8.27]], "electronic_permittivity_tensor": [[5.12, 0, 0], [0, 5.08, 0], [0, 0, 5.17]], "born_charges_e": [{"site": "Mg", "mean": 1.93, "tensor": [[1.83, 0, 0], [0, 1.99, -0.1], [0, 0.17, 1.96]]}, {"site": "Cd", "mean": 2.13, "tensor": [[2.18, 0, 0], [0, 2.01, -0.09], [0, 0.15, 2.2]]}, {"site": "Se1", "mean": -2.07, "tensor": [[-2.13, 0, 0], [0, -2.01, 0.05], [0, -0.01, -2.06]]}, {"site": "Se2", "mean": -1.99, "tensor": [[-1.87, 0, 0], [0, -1.99, 0.03], [0, -0.01, -2.1]]}], "infrared_active_frequencies_cm-1": [41, 59, 62, 80, 130, 156, 158, 169, 174, 176, 181, 184, 277, 279, 281, 285, 292], "permittivity_that_each_adds": [0.0, 0.09, 0.0, 0.13, 0.09, 0.05, 0.19, 0.0, 0.46, 0.32, 0.29, 0.03, 0.2, 0.21, 0.36, 0.08, 0.3], "other_optical_frequencies_cm-1": [34, 52, 171, 281], "highest_polar_longitudinal_frequency_cm-1": 325}, "structure": {"cell": {"a": 4.265, "b": 7.364, "c": 6.928}, "sites": [["Mg", "2a", 0, 0.1665, 0], ["Cd", "2b", 0.5, 0.3317, 0.4983], ["Se", "2a", 0, 0.1594, 0.6297], ["Se", "2b", 0.5, 0.3269, 0.1157]], "relaxed_in": "r²SCAN+rVV10", "starting_structure": "a calculated one from the Alexandria database"}, "ground_state": {"method": "r²SCAN+rVV10", "program": "dft", "energy_above_hull_meV_per_atom": 12, "magnetic_order": "none"}, "notes_on_the_results": {"notes": ["Of the 2.82 that the ions add to the mean permittivity, 0.46 comes from the vibration at 174 cm⁻¹ (kinetic energy 67% Se and 32% Cd), 0.36 from that at 281 cm⁻¹ (76% Mg and 24% Se) and 0.32 from that at 176 cm⁻¹ (71% Se and 28% Cd). The lowest vibration that adds 0.1 or more is at 80 cm⁻¹ (53% Se, 30% Cd and 17% Mg), and adds 0.13. The polar vibrations' mean frequency, weighted by what each adds and taken over inverse squares, is 179 cm⁻¹. That leaves out those under 80 cm⁻¹, which together add only 0.10.", "The lowest optical vibration's kinetic energy is 65% Cd and 35% Se, and the highest one's 87% Mg and 13% Se."]}, "run_times": {"this_property": ["r²SCAN+rVV10 finite-difference Γ-point phonons with their ground state (8 atoms, 72 k-points): 50 s on 16 vCPUs (AMD EPYC).", "r²SCAN DFPT permittivity and Born charges with their ground state (8 atoms, 72 k-points, 200-point k-mesh for the density and further k-points of its own for the field's response): 36 s on 16 vCPUs (AMD EPYC).", "Together these used 23 vCPU-minutes."]}}